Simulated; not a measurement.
{"formula": "BaSnGe3O9", "space_group": "P-6c2", "property": "lattice thermal conductivity", "of": {"temperature_K": 300}, "method": {"name": "harmonic phonons by finite displacements in r²SCAN", "program": "Our DFT code for the forces and phonopy 4.13 for the interpolation, with our own scripts for the force constants and sums", "known_error": "In our tests of r²SCAN, 11 of 136 crystals with a measured structure had an imaginary mode, and in 7 crystals whose lowest mode was at 20i to 73i cm⁻¹, VASP's lay within 9 cm⁻¹ of it."}, "notes": ["The values leave out spin–orbit coupling.", "The remaining notes are on the crystal's structure and ground state.", "The gap in r²SCAN is typically 20 to 30% too narrow, by our tests."], "structure": {"cell": {"a": 6.927, "c": 10.302}, "sites": [["Ba", "2a", 0, 0, 0], ["Sn", "2c", "1/3", "2/3", 0], ["Ge", "6k", 0.4453, 0.0389, 0.25], ["O", "6k", 0.3979, 0.268, 0.25], ["O", "12l", 0.0989, 0.4092, 0.1091]], "relaxed_in": "r²SCAN", "starting_structure": "a measured one from the Crystallography Open Database"}, "values": {"conductivity_W_per_m_K": null}, "ground_state": {"method": "r²SCAN", "program": "our DFT code", "energy_above_hull_meV_per_atom": 7, "magnetic_order": "none"}, "notes_on_the_results": {"notes": ["No conductivity was calculated, since the Boltzmann equation needs every phonon to be real.", "There are imaginary modes at 2 of the 5 wavevectors that were calculated. The lowest calculated mode is 14i cm⁻¹ at K. It has 70% of its kinetic energy on Ba and 22% on O, and moves the atoms mostly along c. Ba moves furthest. So the crystal would probably distort at 0 K, unless zero-point motion prevents it. Heat can make such a structure stable, which harmonic phonons can't show."]}, "run_times": {"this_property": ["Our DFT code, r²SCAN single point, 2 runs (28 atoms): 26 s (36 k-points) and 35 s (48 k-points) on 4 vCPUs (AMD EPYC).", "Our DFT code, r²SCAN single point, 87 runs: from 16 s (28 atoms, 48 k-points) to 74 s (56 atoms, 24 k-points) on 16 vCPUs, summing to 47 min.", "Our DFT code, r²SCAN DFPT permittivity and Born charges with their ground state (28 atoms, 48 k-points, further k-points of its own for the field's response): 41 s on 16 vCPUs (AMD EPYC).", "phonopy, phonon spectrum and thermal properties from given force constants (28 atoms): 6 s on 4 vCPUs (AMD EPYC).", "phonopy, phonon density of states from given force constants (28 atoms): 3 s on 4 vCPUs (AMD EPYC).", "Together these used 13 vCPU-hours."]}}